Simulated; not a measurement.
{"formula": "K3Ca2PaS6", "space_group": "C2/m", "property": "effective masses", "method": {"name": "r²SCAN+rVV10 without spin–orbit coupling or phonons, as the bare bands' conductivity masses, averaged over each edge's carriers at 300 K", "program": "The DFT code and BoltzTraP2 26.3.1"}, "notes": ["A carrier's mass is the harmonic mean over directions.", "The distance to the next band is the least at one k-point, among the states within 0.1 eV of the edge.", "A density-of-states mass gives the effective density of states at 300 K, and can lie under the conductivity mass where a band isn't parabolic.", "Values are capped at 50 mₑ. A heavier mass is only rough, and the interpolation's noise can make it far too light.", "In reality an actinide's 5f bands are much changed by spin–orbit coupling and by correlation, which are left out, so the figures for any edge that is made of them are only a rough guide.", "Coordinates of k are in the reciprocal axes of the conventional cell.", "The remaining notes are on the crystal's structure and ground state.", "Few compounds of Pa have been made, so a missing competing phase is likelier than usual.", "The gap in r²SCAN+rVV10 is typically 20 to 30% too narrow, by our tests.", "With spin–orbit coupling a gap in r²SCAN+rVV10 is usually too narrow, so it needn't be nearer the real one than the gap without."], "caution": "Some of these results are doubtful; see the notes after them.", "structure": {"cell": {"a": 7.068, "b": 12.234, "c": 7.612, "beta": 108.01}, "sites": [["K", "2a", 0, 0, 0], ["K", "4g", 0, 0.3278, 0], ["Ca", "4h", 0, 0.1662, 0.5], ["Pa", "2d", 0, 0.5, 0.5], ["S", "4i", 0.2558, 0, 0.7059], ["S", "8j", 0.2253, 0.3429, 0.7048]], "relaxed_in": "r²SCAN+rVV10", "starting_structure": "a calculated one from the Alexandria database"}, "values": {"electron_mass_mₑ": "over 50", "electron_masses_by_direction_mₑ": {"along b": "over 50", "at 2° from a": "over 50", "at 2° from the normal to the ab plane": "over 50"}, "electron_density_of_states_mass_mₑ": 21, "effective_density_of_conduction_states_at_300_K_per_cm3": 2.4e+21, "conduction_bottom_at": "zone-boundary point k = (0, 1, 0.5)", "distance_to_the_next_conduction_band_eV": 0.16, "hole_mass_mₑ": 3.8, "hole_masses_by_direction_mₑ": {"at 6° from a": 2.5, "along b": 3.1, "at 6° from the normal to the ab plane": 17}, "hole_density_of_states_mass_mₑ": 9.2, "effective_density_of_valence_states_at_300_K_per_cm3": 7e+20, "valence_top_at": "zone-boundary point k = (0.5, 0.5, −0.5)", "distance_to_the_next_valence_band_eV": 0.05}, "ground_state": {"method": "r²SCAN+rVV10", "program": "dft", "energy_above_hull_meV_per_atom": 0, "magnetic_order": "none"}, "notes_on_the_results": {"notes": ["Electrons, whose edge lies at the zone-boundary point k = (0, 1, 0.5): 54 mₑ along b, 56 at 2° from a and 140 at 2° from the normal to the ab plane, with a harmonic mean of 68. Their density-of-states mass, with all bands and valleys, is 20.7 mₑ. At the edge's own wavevector, the next band lies 0.32 eV higher. Among the states within 0.1 eV of the edge, that vertical distance falls to about 0.16 eV.", "The valence band comes within 0.02 eV of its top at the zone-boundary point k = (0, 1, 0.5) too."], "on_the_method": {"known_error": "We have no test on bands as narrow as its electrons' and holes', whose masses depend strongly on the functional, and whose real carriers often hop as small polarons."}}, "run_times": {"this_property": ["r²SCAN+rVV10 single point with band energies, 5 runs (12 atoms, 32 k-points): from 10 s (bands at 55 k-points) to 16 s (bands at 320 k-points) on 16 vCPUs, summing to 66 s.", "r²SCAN+rVV10 single point with band energies, 2 runs (12 atoms, 32 k-points): 12 s (bands at 1 k-point) and 16 s (bands at 16 k-points) on 4 vCPUs (AMD EPYC).", "BoltzTraP2, band interpolation and Boltzmann transport (12 atoms, 11 bands, 508 irreducible k-points): 23 s on 4 vCPUs (AMD EPYC).", "Together these used 21 vCPU-minutes."]}}